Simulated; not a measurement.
{"material": "amorphous SiO₂/largely crystalline HfO₂ with an oxide layer of 75% Ca and 25% P", "family": "dipole layers between amorphous silica and largely crystalline hafnia", "design": {"dopant": "P", "codopant": "Ca", "share": 75}, "added_cations_1e14_per_cm2": {"Ca": 5.44, "P": 1.81}, "method": "Learned potentials made this structure. NEP89 quenched the two films, and PET-MAD relaxed them, and then, with every mass set to 25 u, melted the middle of the stack at 5000 K, held it at 3200 K for 4.5 ps, cooled it to 1400 K in 9 ps and then to 100 K, and relaxed it. r²SCAN at 500 eV (PAW, Γ point, dipole correction) then relaxed it for up to 12 steps, towards 0.12 eV/Å. Atoms tagged 0 stayed where the potentials put them, and those tagged 2 moved as one body. The undoped stacks' and crystalline oxides' values were calculated beforehand in the DFT code, with the same PAW files. A threshold shift is the vacuum step of a blank, which is the same stack with a layer of HfO₂, less this stack's. In trials with P alone, no chain of bonds joined the silica to the hafnia in 3 of 16 cells. The shift of such a cell is that of two separate faces with the oxide between them, and not of a bonded gate stack.", "check_against_measurements": "This method missed its check: for six elements, differences between mean shifts were 0.32 V off, where 0.25 was allowed and predicting no change gives 0.44. That supports a large change's direction, and not its size. The other quantities are unchecked. No measured shift was compared for Ca. No measured shift was compared for P.", "limits": "There is no silicon channel, gate metal or fixed charge, and the layer was put at the interface by hand. The potentials have no explicit long-range electrostatics. PET-MAD's energies favour large dipoles more than r²SCAN's do, so it probably exaggerates differences between layers. The slab's free faces can set its gap. The melt's height is fixed by an assumed volume for each oxide, which the added thickness mostly repeats.", "note": "This is one small glass. Its step scatters from glass to glass by 0.6 to 1.2 V, depending on the layer, so only the mean of many is a prediction. A state's shares are as the DFT code divides it among the atoms, and another division would give other shares.", "zero_of_the_shifts": "The blank only adds HfO₂ to HfO₂, which should shift nothing, yet its vacuum step lies 0.26 ± 0.05 V from that of the stack with no layer, for an unknown cause. So the zero of these shifts is unsure by about that much, and those from the blank were mostly more negative than the measured ones.", "threshold_shift_of_all_cells_V": {"mean": -0.69, "standard_error": 0.088, "cells": 128, "mean_from_the_stack_with_no_layer": -0.425}, "r2SCAN": {"vacuum_step_hafnia_less_silica_eV": -1.928, "slab_gap_eV": 4.196, "highest_filled_state_shares": {"O": 0.95, "Si": 0.03, "Hf": 0.0, "Ca": 0.02, "P": 0.0}, "lowest_empty_state_shares": {"O": 0.4, "Si": 0.0, "Hf": 0.6, "Ca": 0.0, "P": 0.0}, "threshold_shift_V": 0.902, "largest_force_left_eV_per_angstrom": 0.687, "dopants": {"Ca": {"effective_coordination_number": 4.65, "oxygen_bond_angstrom": 2.336, "share_of_its_oxygens_on_Si": 0.38, "share_of_its_oxygens_on_Hf": 0.52}, "P": {"effective_coordination_number": 3.98, "oxygen_bond_angstrom": 1.564, "share_of_its_oxygens_on_Si": 0.11, "share_of_its_oxygens_on_Hf": 0.67}}, "Si_O_Si_bridges": 45, "oxygens_on_one_Si": 6, "O_O_bonds": 0}, "structure_from_the_learned_potentials": {"cell_angstrom": [10.5, 10.5, 29.0], "elements": "O Si O Si O O O O O O Si O Si O O O O Si O Si O O O Si O O Si O O O O Si Si Si O O Si O Si O O O O O O O Si Si Si O Si O Si Si O Si O O O O Si O Si Si O O O O O O Si O O Hf O O O O O O O Hf O O Hf O O Hf Hf Hf Hf O O O O O Hf O O O O O Hf O Hf Hf Hf O Hf O Hf Hf O O O Hf O Hf Hf O O O O Hf O O O O O O Hf O O Hf O O Hf O O Hf Hf O O O O O O Ca O Ca Ca O O Ca Ca O O P O O P Ca O", "tags": "1000110001011011010110111001100111110001110011100010011110000100000001001121121222111222111222112121122121211221121121122122122221122211211222111111111111111111111", "positions_angstrom": [[4.357, 4.315, 9.776], [8.499, 0.38, 6.52], [6.005, 5.307, 8.112], [9.253, 5.872, 7.055], [5.402, 2.094, 11.826], [6.843, 3.405, 10.054], [2.183, 1.842, 8.301], [8.112, 10.235, 7.963], [0.698, 2.908, 6.38], [6.773, 8.72, 9.124], [9.8, 2.844, 7.227], [7.615, 6.719, 10.609], [0.965, 1.674, 9.446], [5.594, 0.103, 7.494], [2.284, 0.975, 15.439], [8.016, 1.798, 11.905], [1.512, 9.627, 7.969], [6.021, 9.28, 13.418], [10.091, 1.973, 8.564], [8.125, 7.799, 9.48], [5.244, 5.901, 11.648], [7.318, 10.379, 5.508], [6.53, 0.814, 9.929], [3.905, 5.194, 11.085], [7.29, 10.306, 13.559], [7.854, 5.862, 6.223], [1.434, 7.113, 6.206], [9.685, 10.281, 12.34], [2.907, 8.546, 9.898], [1.994, 0.681, 5.94], [9.397, 4.352, 7.594], [10.337, 9.571, 10.996], [8.549, 0.725, 13.053], [2.025, 2.984, 12.112], [0.729, 9.09, 16.136], [3.043, 8.106, 12.688], [5.011, 2.874, 6.305], [5.503, 6.865, 6.005], [4.252, 7.87, 6.013], [5.557, 8.432, 14.713], [0.826, 8.343, 11.384], [0.642, 0.273, 10.215], [9.069, 6.907, 8.318], [4.816, 9.271, 5.297], [9.175, 8.877, 10.116], [2.676, 6.237, 10.853], [4.443, 1.448, 12.956], [2.5, 8.381, 8.361], [2.096, 2.129, 6.696], [8.59, 2.023, 6.498], [2.39, 7.815, 11.285], [5.71, 4.23, 5.724], [5.738, 3.947, 8.988], [6.66, 6.703, 11.968], [7.288, 6.065, 13.307], [6.744, 2.046, 10.949], [1.092, 3.47, 13.322], [1.685, 7.072, 7.825], [0.053, 6.23, 6.087], [9.991, 10.393, 6.214], [1.025, 9.971, 6.439], [3.259, 4.104, 12.13], [6.66, 10.376, 8.675], [6.28, 5.552, 6.511], [3.852, 8.416, 7.479], [5.303, 1.534, 5.423], [3.381, 3.003, 6.271], [5.571, 2.79, 7.85], [1.128, 8.597, 5.611], [1.337, 2.73, 10.648], [5.718, 0.02, 5.87], [2.946, 6.941, 5.52], [8.137, 2.613, 19.726], [8.108, 9.328, 18.28], [6.411, 9.188, 21.883], [9.899, 5.289, 18.076], [10.11, 6.857, 15.451], [6.408, 3.941, 21.885], [9.904, 0.004, 18.085], [8.161, 3.615, 23.696], [8.16, 8.867, 23.696], [4.658, 5.056, 22.178], [8.236, 7.871, 19.67], [1.18, 0.07, 20.047], [9.862, 1.453, 19.543], [9.909, 9.189, 21.88], [1.167, 1.173, 23.643], [8.159, 10.304, 22.17], [1.016, 4.112, 18.07], [2.939, 1.535, 19.689], [8.177, 4.056, 18.083], [9.912, 1.215, 21.689], [4.661, 1.173, 23.642], [2.907, 3.942, 21.885], [6.45, 2.804, 17.806], [1.164, 7.829, 19.822], [4.661, 10.303, 22.171], [4.545, 0.058, 19.888], [1.158, 3.613, 23.703], [8.652, 8.83, 16.236], [6.492, 5.394, 18.056], [6.41, 6.466, 21.694], [2.909, 7.719, 23.275], [8.185, 5.34, 20.019], [2.909, 2.466, 23.27], [4.808, 4.181, 17.968], [9.91, 2.469, 23.271], [4.283, 10.415, 16.552], [1.164, 9.254, 18.415], [1.155, 8.866, 23.697], [1.16, 5.054, 22.178], [9.93, 6.592, 19.626], [2.96, 8.283, 18.033], [2.912, 1.219, 21.683], [8.197, 0.091, 20.013], [2.947, 6.632, 19.56], [4.655, 3.613, 23.699], [6.442, 6.684, 19.589], [4.811, 9.23, 18.32], [9.913, 3.938, 21.884], [8.152, 1.176, 23.64], [1.146, 5.337, 20.027], [1.166, 6.426, 23.647], [1.158, 10.305, 22.17], [1.093, 3.724, 16.155], [2.914, 6.469, 21.691], [2.908, 9.194, 21.888], [9.909, 6.465, 21.693], [8.161, 6.425, 23.649], [9.828, 2.683, 17.881], [6.424, 1.551, 19.509], [6.408, 1.216, 21.684], [4.661, 8.863, 23.696], [6.41, 7.717, 23.275], [4.595, 2.641, 19.587], [8.153, 4.254, 16.082], [9.91, 7.721, 23.272], [4.694, 5.341, 19.95], [6.396, 8.061, 17.92], [6.408, 2.468, 23.268], [8.162, 5.055, 22.176], [4.66, 6.422, 23.653], [4.695, 7.826, 19.808], [2.35, 0.493, 17.913], [10.126, 7.86, 17.86], [6.51, 0.074, 18.118], [4.947, 4.577, 16.031], [3.055, 3.662, 14.889], [1.287, 2.628, 19.481], [6.541, 6.388, 15.393], [3.258, 9.111, 14.508], [2.874, 1.614, 12.524], [4.745, 10.341, 13.134], [9.978, 4.596, 14.657], [0.008, 1.385, 15.948], [3.607, 2.378, 17.115], [4.723, 2.211, 14.336], [3.188, 0.978, 16.644], [6.296, 8.299, 12.171], [9.003, 1.58, 14.352], [10.022, 8.111, 16.249], [6.591, 2.756, 15.408], [2.88, 5.134, 18.091]]}, "structure_after_r2SCAN": {"cell_angstrom": [10.5, 10.5, 29.0], "elements": "O Si O Si O O O O O O Si O Si O O O O Si O Si O O O Si O O Si O O O O Si Si Si O O Si O Si O O O O O O O Si Si Si O Si O Si Si O Si O O O O Si O Si Si O O O O O O Si O O Hf O O O O O O O Hf O O Hf O O Hf Hf Hf Hf O O O O O Hf O O O O O Hf O Hf Hf Hf O Hf O Hf Hf O O O Hf O Hf Hf O O O O Hf O O O O O O Hf O O Hf O O Hf O O Hf Hf O O O O O O Ca O Ca Ca O O Ca Ca O O P O O P Ca O", "tags": "1000110001011011010110111001100111110001110011100010011110000100000001001121121222111222111222112121122121211221121121122122122221122211211222111111111111111111111", "positions_angstrom": [[4.344, 4.243, 9.77], [8.499, 0.38, 6.52], [6.005, 5.307, 8.112], [9.253, 5.872, 7.055], [5.736, 2.169, 12.024], [6.872, 3.424, 10.03], [2.183, 1.842, 8.301], [8.112, 10.235, 7.963], [0.698, 2.908, 6.38], [6.785, 8.743, 9.142], [9.8, 2.844, 7.227], [7.58, 6.688, 10.472], [0.969, 1.655, 9.4], [5.594, 0.103, 7.494], [2.627, 1.067, 14.796], [8.237, 1.685, 11.606], [1.512, 9.627, 7.969], [6.117, 9.302, 13.334], [10.091, 1.973, 8.564], [8.142, 7.814, 9.435], [5.233, 5.853, 11.601], [7.318, 10.379, 5.508], [6.446, 0.83, 9.915], [3.888, 5.182, 11.013], [7.367, 10.308, 13.289], [7.854, 5.862, 6.223], [1.434, 7.113, 6.206], [9.837, 10.218, 12.336], [2.953, 8.547, 9.887], [1.994, 0.681, 5.94], [9.397, 4.352, 7.594], [10.408, 9.536, 10.956], [8.66, 0.699, 12.873], [2.08, 2.893, 11.944], [1.282, 9.231, 15.3], [3.157, 7.918, 12.635], [5.011, 2.874, 6.305], [5.503, 6.865, 6.005], [4.252, 7.87, 6.013], [5.742, 8.572, 14.73], [0.891, 8.301, 11.34], [0.682, 0.261, 10.192], [9.069, 6.907, 8.318], [4.816, 9.271, 5.297], [9.202, 8.854, 10.124], [2.668, 6.201, 10.719], [4.534, 1.436, 12.835], [2.5, 8.381, 8.361], [2.096, 2.129, 6.696], [8.59, 2.023, 6.498], [2.444, 7.769, 11.238], [5.71, 4.23, 5.724], [5.738, 3.947, 8.988], [6.686, 6.632, 11.837], [7.459, 5.916, 13.028], [6.868, 2.037, 10.881], [0.985, 3.132, 13.059], [1.685, 7.072, 7.825], [0.053, 6.23, 6.087], [9.991, 10.393, 6.214], [1.025, 9.971, 6.439], [3.199, 4.153, 12.114], [6.66, 10.376, 8.675], [6.28, 5.552, 6.511], [3.852, 8.416, 7.479], [5.303, 1.534, 5.423], [3.381, 3.003, 6.271], [5.571, 2.79, 7.85], [1.128, 8.597, 5.611], [1.378, 2.786, 10.495], [5.718, 0.02, 5.87], [2.946, 6.941, 5.52], [8.785, 2.78, 18.886], [8.786, 9.548, 17.487], [7.063, 9.398, 21.017], [10.509, 5.527, 17.268], [10.484, 7.135, 14.6], [7.06, 4.152, 21.018], [10.554, 0.237, 17.267], [8.813, 3.825, 22.829], [8.813, 9.077, 22.83], [5.311, 5.266, 21.312], [8.88, 8.095, 18.919], [1.835, 0.263, 19.194], [10.552, 1.675, 18.701], [10.562, 9.4, 21.014], [1.819, 1.383, 22.777], [8.811, 10.514, 21.304], [1.656, 4.357, 17.315], [3.579, 1.709, 18.765], [8.818, 4.238, 17.351], [10.565, 1.425, 20.823], [5.313, 1.383, 22.776], [3.559, 4.153, 21.019], [7.044, 3.0, 17.027], [1.816, 8.056, 18.875], [5.313, 10.513, 21.305], [5.237, 0.243, 18.952], [1.81, 3.823, 22.837], [9.207, 9.189, 15.378], [7.131, 5.584, 17.304], [7.062, 6.676, 20.827], [3.561, 7.929, 22.408], [8.835, 5.543, 19.186], [3.561, 2.676, 22.404], [5.425, 4.366, 17.334], [10.562, 2.679, 22.405], [4.948, 10.866, 15.813], [1.804, 9.532, 17.503], [1.807, 9.076, 22.831], [1.812, 5.264, 21.311], [10.557, 6.839, 18.773], [3.575, 8.509, 16.997], [3.564, 1.43, 20.817], [8.825, 0.291, 19.175], [3.58, 6.906, 18.665], [5.308, 3.823, 22.832], [7.098, 6.941, 18.764], [5.508, 9.429, 17.245], [10.565, 4.148, 21.018], [8.805, 1.386, 22.774], [1.792, 5.569, 19.163], [1.818, 6.636, 22.781], [1.811, 10.516, 21.304], [1.658, 4.287, 15.37], [3.566, 6.679, 20.824], [3.56, 9.404, 21.022], [10.561, 6.675, 20.827], [8.814, 6.635, 22.782], [10.523, 2.95, 17.076], [7.042, 1.686, 18.649], [7.06, 1.426, 20.818], [5.313, 9.073, 22.83], [7.063, 7.927, 22.409], [5.256, 2.841, 18.834], [8.723, 4.44, 15.36], [10.562, 7.932, 22.406], [5.323, 5.562, 19.139], [7.151, 8.223, 17.077], [7.06, 2.678, 22.402], [8.814, 5.265, 21.309], [5.312, 6.633, 22.786], [5.317, 8.043, 18.804], [3.034, 0.675, 17.08], [10.602, 8.123, 17.01], [7.194, 0.253, 17.216], [5.597, 4.773, 15.364], [3.642, 4.444, 14.428], [1.914, 2.832, 18.732], [7.088, 6.53, 15.125], [3.371, 9.08, 14.402], [3.103, 1.604, 12.11], [4.834, 10.34, 12.995], [10.35, 5.002, 13.956], [0.52, 1.948, 14.991], [3.905, 2.761, 16.558], [4.644, 2.258, 14.267], [3.8, 1.402, 15.721], [6.298, 8.193, 12.186], [8.971, 1.651, 14.11], [10.502, 8.379, 15.408], [7.088, 3.047, 14.646], [3.54, 5.42, 17.24]]}, "run_times": ["melt and quench of 2 cells with the learned potential PET-MAD, 64 runs (163 atoms): 2,156 to 5,299 s each on 4 vCPUs (AMD EPYC, Intel Xeon).", "r²SCAN relaxation, 128 runs (163 atoms): 114 to 1,486 s each on 16 vCPUs (AMD EPYC, Intel Xeon).", "HSE06 single point, 4 runs (163 atoms): 415 to 686 s each on 16 vCPUs (AMD EPYC, Intel Xeon)."]}